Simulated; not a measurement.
{"formula": "Sc5NiGa4", "space_group": "P4/mmm", "property": "plasma frequency and Fermi velocity", "method": {"name": "r²SCAN", "program": "The DFT code and BoltzTraP2 26.3.1", "known_error": "In our tests on 28 metals, its plasma frequencies missed the measured ones by 13% in the median and were mostly too high, most of all in the magnets Fe and FeSn, at 1.7 and 2.6 times the measured."}, "notes": ["BoltzTraP2 interpolated the bands from 304 irreducible k-points. The sums over the Fermi surface are at 300 K, without spin–orbit coupling. The plasma frequency is Drude's, unscreened. All electrons are taken to have one mean free path λ, which isn't calculated. Correlations that make electrons heavier are left out."], "structure": {"cell": {"a": 3.272, "c": 16.827}, "sites": [["Sc", "1a", 0, 0, 0], ["Sc", "2g", 0, 0, 0.2065], ["Sc", "2g", 0, 0, 0.411], ["Ni", "1d", 0.5, 0.5, 0.5], ["Ga", "2h", 0.5, 0.5, 0.1032], ["Ga", "2h", 0.5, 0.5, 0.3092]], "relaxed_in": "r²SCAN", "starting_structure": "a calculated one from the Alexandria database"}, "values": {"plasma_frequency_eV": 3.38, "rms_fermi_velocity_1e5_m_per_s": 4.24, "resistivity_times_mean_free_path_1e-16_ohm_m2": 20.6, "lowest_plasma_frequency_eV": 2.94, "highest_plasma_frequency_eV": 3.58, "resistivity_times_mean_free_path_along_best_axis_1e-16_ohm_m2": 18.6, "resistivity_times_mean_free_path_along_worst_axis_1e-16_ohm_m2": 26.1}, "ground_state": {"method": "r²SCAN", "program": "dft", "energy_above_hull_meV_per_atom": 59, "magnetic_order": "none"}, "notes_on_the_results": {"notes": ["The plasma frequency is 3.58 eV in the ab plane and 2.94 along c, with a root mean square of 3.38. On their own k-mesh, these sums have 0.44 states per eV and atom at the Fermi level.", "The resistivity times λ is 18.6 × 10⁻¹⁶ Ω m² in the ab plane and 26.1 along c, with a harmonic mean of 20.6."]}, "run_times": {"this_property": ["r²SCAN single point with band energies (10 atoms, 288 k-points, bands at 56 k-points): 20 s on 4 vCPUs (AMD EPYC).", "r²SCAN single point with band energies, 4 runs (10 atoms, 288 k-points): from 10 s (bands at 128 k-points) to 18 s (bands at 320 k-points) on 16 vCPUs (AMD EPYC), summing to 57 s.", "BoltzTraP2, band interpolation and Boltzmann transport, 3 runs (10 atoms, 9 bands): from 4 s (56 irreducible k-points) to 6 s (304 irreducible k-points) on 4 vCPUs (Intel Xeon), summing to 15 s.", "Together these used 18 vCPU-minutes."]}}